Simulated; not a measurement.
{"formula": "Ba5(PO4)3F", "space_group": "P6_3/m", "property": "electric field gradients and quadrupole couplings", "method": {"name": "r²SCAN", "program": "dft", "known_error": "In our tests on 74 crystals, 83 quadrupole couplings of various elements lay typically 10% from the measured ones, and within 25% four times in five, though small ones can be far off."}, "notes": ["The gradients are for atoms at rest. Vzz is the tensor's principal value of largest size. A coupling is the size of eQVzz/h, for the isotope's tabulated quadrupole moment Q (Stone, IAEA, INDC(NDS)-0833, 2021). A site's number counts its element's sites in the structure's order.", "The remaining notes are on the crystal's structure and ground state.", "The gap in r²SCAN is typically 20 to 30% too narrow, by our tests."], "caution": "Some of these results are doubtful; see the notes after them.", "values": {"sites": {"Ba1": {"Vzz_1e21_V_per_m2": -7.79, "asymmetry": 0.0, "isotope": "137Ba", "quadrupole_coupling_size_MHz": 44.4, "highest_NQR_line_MHz": 22.2}, "Ba2": {"Vzz_1e21_V_per_m2": 1.82, "asymmetry": 0.83, "isotope": "137Ba", "quadrupole_coupling_size_MHz": 10.4, "highest_NQR_line_MHz": 5.75}, "P": {"Vzz_1e21_V_per_m2": 0.29, "asymmetry": 0.07}, "O1": {"Vzz_1e21_V_per_m2": 7.77, "asymmetry": 0.02, "Vzz_axis": "at right angles to c (towards a neighbouring P)", "isotope": "17O", "quadrupole_coupling_size_MHz": 4.81, "highest_NQR_line_MHz": 1.44}, "O2": {"Vzz_1e21_V_per_m2": 8.03, "asymmetry": 0.17, "Vzz_axis": "at right angles to c (towards a neighbouring P)", "isotope": "17O", "quadrupole_coupling_size_MHz": 4.97, "highest_NQR_line_MHz": 1.48}, "O3": {"Vzz_1e21_V_per_m2": 7.7, "asymmetry": 0.17, "Vzz_axis": "towards a neighbouring P", "isotope": "17O", "quadrupole_coupling_size_MHz": 4.77, "highest_NQR_line_MHz": 1.42}, "F": {"Vzz_1e21_V_per_m2": 0.117, "asymmetry": 0.0}}}, "structure": {"cell": {"a": 10.186, "c": 7.757}, "sites": [["Ba", "4f", "1/3", "2/3", 0.0001], ["Ba", "6h", 0.2597, 0.0193, 0.25], ["P", "6h", 0.0339, 0.6317, 0.25], ["O", "6h", 0.1194, 0.5417, 0.25], ["O", "6h", 0.4797, 0.3406, 0.25], ["O", "12i", 0.0812, 0.734, 0.0881], ["F", "2a", 0, 0, 0.25]], "relaxed_in": "r²SCAN", "starting_structure": "a calculated one from the Alexandria database"}, "ground_state": {"method": "r²SCAN", "program": "dft", "energy_above_hull_meV_per_atom": 0, "magnetic_order": "none"}, "notes_on_the_results": {"notes": ["By Löwdin's projections, O1's p orbital along the axis of Vzz holds 1.55 electrons, and the two across it 1.76 each on average; O2's p orbital along the axis of Vzz holds 1.55 electrons, and the two across it 1.76 each on average; O3's p orbital along the axis of Vzz holds 1.56 electrons, and the two across it 1.76 each on average. These counts move charge from anions to cations, so they compare only between sites with like neighbours, and to about 0.03 electron. In our tests such counts followed large changes of a gradient, but not always those of about 10%.", "Where the asymmetry is near 1, Vzz's sign and axis say little."]}, "run_times": {"this_property": ["r²SCAN single point with electric field gradients (42 atoms, 80 k-points): 15 s on 16 vCPUs (AMD EPYC).", "r²SCAN single point (42 atoms, 80 k-points): 25 s on 16 vCPUs (AMD EPYC).", "Together these used 11 vCPU-minutes."]}}